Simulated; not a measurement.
{"what": "The least recoil energy that knocks Al off a surface, as in sputtering and in the ion step of plasma atomic layer etching", "surface": "a rearranged form of amorphous Al₂O₃ with OH", "kick": "It's given to the Al atom, along the outward normal.", "series": "Other records change the material, its ending, the modifier, its coverage, the kicked atoms or the angle.", "method": "Born–Oppenheimer molecular dynamics in plane-wave PAW DFT, with r²SCAN in VASP, a cutoff of 400 eV and no dipole correction. It has Γ alone, Gaussian smearing of 0.08 eV, whose free energy it follows, and the PAW files Al, H and O.", "search": "The kicked atoms are given one common velocity, and the rest start still, at 0 K. Velocity Verlet moves them on VASP's forces, with no thermostat and a time step that keeps each move under about 0.1 Å. As bonds stretch, the electrons are solved again from spin-polarised starts, and a lower state is taken. A trial near the threshold then goes back to about where that state became the lower. The energy that it still gains is added to the outward motion of the kicked atoms and their ligands. A trial ends once the leading atom has turned back, or has come clear, with whatever it carries, by 2.5 Å more than the covalent radii's sum and at least 4 Å, or by 0.8 Å less once it's over the whole slab and pulled by under 0.2 eV/Å. One that does neither in 1.6 ps or 700 steps, or that nears the slab's next image, counts as not leaving. One that is clear counts as leaving if it has energy to spare. That is its kinetic energy along the normal, less the binding that remains and the numerical drift of the total energy, of which a hot molecule, or one with atoms that weren't kicked, is charged only its rise's share. The binding comes from the slab and the fragment calculated apart, each neutral and as it stands. Kicks are tried until one that takes it off and one that doesn't lie within 6%. That assumes that a stronger kick never does less, which can fail where the atom runs into others or can take them with it. Where that seemed likely, a weaker kick was tried too.", "limits": "This is one site and one direction, and counts only the first flight. What leaves is taken to be neutral, and the electrons stay in their lowest state that was found. Their total spin is free to change, which a real flight may be too quick for, and would then cost more. There are no vibrations, which would spread the threshold, and no spin–orbit coupling, which would lower it for a heavy open-shell atom. It isn't the ion energy at which sputtering begins, since an ion passes on only part of its energy, and that has to be turned outwards.", "check_against_measurements": "Three thresholds in r²SCAN were checked against electron-beam damage. A threshold's largest part is the energy to free an atom, which was checked by 24 elements' cohesive energies, without zero-point or spin–orbit terms. In r²SCAN those are a mean of 0.36 eV (6%) off, and the differences between elements 0.51 eV (25%), of which 94% have the right sign. The three thresholds meet the marks that were set beforehand, and those differences miss theirs, of 20%. Neither check has a surface of this sort, so it's unchecked.", "slab": "Al₃₆H₁₄O₆₁, over 111 Å². The slab was cut from a glass that the learned potential PET-MAD-S 1.6 quenched from the melt, and that r²SCAN+rVV10 relaxed to zero stress. Its lower part is held, and carries three split water molecules. That potential placed the water, and annealed the slab, and r²SCAN+rVV10 then chose among several forms. This is one patch of 1.1 nm² of one glass, whose sites differ from each other and from other patches'. All that, and any count in its name, describes the surface as it was first made. A further search with nothing added, on learned potentials and then in DFT, found a rearranged form, which is the start here. Its energy against the first, in eV a cell, is -0.96 in r²SCAN+rVV10, -0.97 in RPBE and -1.06 in rev-vdW-DF2. Back bonds broken: 7 Al–O. New ones: 8 Al–O. It has 2 fewer OH and 1 more H₂O. Some H has gone into the slab, down to 3.7 Å under its top cation. A real surface needn't have this form. Its lattice is r²SCAN+rVV10's, from our DFT code. Its free atoms were relaxed in r²SCAN in VASP, to a largest force of 0.04 eV/Å.", "threshold_in_r²SCAN": {"eV": 20.2, "between_eV": [19.27, 20.33], "found": "where the spare energy vanishes, by interpolation", "the_Al_leaves_just_above_it_as": "Al", "ratio_to_the_frozen_removal_energy": 1.2}, "doubts": ["Some of these results are doubtful; see the notes after them."], "the_kicked_atoms": {"about": "In r²SCAN, before the kick. Bonds are judged by distance, up to 1.25 times the covalent radii's sum, but none is counted between a compound's cations, and only one for an H on a non-metal. Bader's charges scatter by about 0.1 e between like atoms.", "kicked_mass_Da": 27.0, "depth_of_the_Al_under_the_highest_atom_Å": 3.04, "bonds_to_the_rest_Å": {"Al–O": [1.71, 1.75, 1.81, 1.86]}, "Bader_charges_e": {"the_kicked_Al": 2.47, "mean_of_the_atoms_that_hold_it": {"O": -1.62}}, "the_slab's_gap_on_these_k_points_eV": 4.21}, "frozen_removal_energy": {"about": "The energy to take the kicked atoms far away with every atom frozen, theirs and the slab's, as single points on the r²SCAN structure. The slab and the free atoms are each neutral, and each the lowest that a few starting spins led to. The other methods start from r²SCAN's electronic states, and only rVV10 has long-range dispersion. Nothing relaxes, so it's more than a desorption energy.", "eV": {"r²SCAN": 16.86, "r²SCAN+rVV10": 17.01, "PBEsol": 16.78, "RPBE": 15.19, "HSE06": 16.73}, "the_methods": "agree that it costs energy", "spread_eV": 1.82, "spread_%_of_r²SCAN's": 10.8, "moments_in_r²SCAN_μB": {"free Al": 1, "the slab that is left": 3.0}}, "trials_in_r²SCAN": [{"kick_eV": 19.27, "outcome": "Al comes clear, but would fall back", "after_fs": 115, "steps_calculated": 91, "highest_rise_Å": 5.33, "kinetic_energy_along_the_normal_eV": 0.38, "binding_that_remains_eV": 1.6, "spare_eV": -1.33, "gained_by_changes_of_spin_state_eV": 0.01, "drift_of_the_total_energy_%_of_the_kick": 0.5}, {"kick_eV": 20.33, "outcome": "Al leaves", "after_fs": 87, "steps_calculated": 73, "highest_rise_Å": 5.35, "kinetic_energy_along_the_normal_eV": 1.69, "binding_that_remains_eV": 1.39, "spare_eV": 0.12, "gained_by_changes_of_spin_state_eV": 0.02, "drift_of_the_total_energy_%_of_the_kick": 0.9}, {"kick_eV": 21.45, "outcome": "Al leaves", "after_fs": 74, "steps_calculated": 66, "highest_rise_Å": 5.29, "kinetic_energy_along_the_normal_eV": 2.95, "binding_that_remains_eV": 1.5, "spare_eV": 1.29, "gained_by_changes_of_spin_state_eV": 0.02, "drift_of_the_total_energy_%_of_the_kick": 0.7}, {"kick_eV": 23.9, "outcome": "Al leaves", "after_fs": 61, "steps_calculated": 62, "highest_rise_Å": 5.27, "kinetic_energy_along_the_normal_eV": 5.67, "binding_that_remains_eV": 1.68, "spare_eV": 3.79, "gained_by_changes_of_spin_state_eV": 0.02, "drift_of_the_total_energy_%_of_the_kick": 0.8}], "the_slowest_flight_that_left": {"about": "In r²SCAN, after the kick of 20.33 eV. The rise, the kinetic energy and the pull are along the normal, for the centre of mass of the kicked atoms with any ligands that hung on them, less any that have broken away. Their moment is that within the PAW spheres, which hold only part of it.", "columns": ["fs", "rise_Å", "kinetic_energy_eV", "the_cell's_potential_energy_eV", "pull_back_eV_per_Å", "moment_μB"], "rows": [[4.53, 0.54, 18.77, 1.57, 4.34, 0.0], [9.34, 1.07, 15.89, 4.23, 6.53, 0.0], [13.73, 1.52, 12.88, 6.83, 6.98, 0.16], [19.75, 2.05, 9.1, 10.18, 6.9, 0.2], [26.98, 2.58, 6.4, 12.66, 3.57, 0.03], [33.96, 3.03, 5.06, 13.87, 2.69, 0.0], [42.95, 3.53, 3.83, 14.79, 2.2, 0.0], [53.45, 4.04, 2.85, 15.58, 1.61, 0.0], [64.81, 4.52, 2.21, 16.47, 1.03, 0.01], [78.26, 5.03, 1.84, 17.07, 0.52, 0.04]], "hardest_pull_eV_per_Å": 7.2, "at_a_rise_of_Å": 1.87, "as_Al_comes_clear": {"angle_from_the_normal_deg": 2, "kinetic_energy_of_its_sideways_motion_eV": 0.0, "kinetic_energy_of_the_slab_eV": 1.44, "largest_move_of_an_atom_of_the_slab_Å": 1.73}}, "least_energy_of_a_particle_that_could_give_the_kick": {"about": "By the kinematics of one elastic head-on collision, from the r²SCAN threshold. They hold only for one direct hit from behind the atom, as by an electron that has crossed a thin foil, and aren't thresholds for a plasma's ions.", "an_ion_eV": {"He": 45.0, "Ne": 20.7, "Ar": 21.0, "Kr": 27.5, "Xe": 35.8}, "an_electron_keV": 207.0}, "tests_of_the_method": {"The frozen removal energy in r²SCAN on a shifted 2×2 mesh": {"eV": 16.86, "difference_eV": 0.0, "difference_%": 0.0}}, "structure": {"about": "In Å, with atoms counted from 0.", "cell": [[10.363, 0.0, 0.0], [-0.074, 10.699, 0.0], [0.0, 0.0, 25.7]], "symbols": ["Al", "Al", "O", "O", "O", "Al", "O", "Al", "O", "O", "O", "Al", "O", "O", "O", "Al", "O", "Al", "Al", "Al", "Al", "O", "O", "O", "O", "Al", "O", "O", "O", "Al", "O", "Al", "O", "Al", "Al", "O", "O", "O", "O", "Al", "O", "O", "Al", "O", "H", "H", "O", "H", "H", "O", "H", "H", "Al", "Al", "O", "O", "O", "O", "O", "Al", "O", "Al", "Al", "O", "O", "Al", "O", "Al", "Al", "Al", "O", "Al", "O", "O", "Al", "O", "O", "Al", "Al", "O", "Al", "O", "Al", "Al", "Al", "Al", "Al", "O", "O", "O", "O", "O", "O", "O", "H", "O", "O", "O", "O", "O", "H", "O", "O", "H", "O", "H", "H", "H", "H", "O", "H"], "positions": [[1.776, 5.05, 4.104], [1.059, 2.227, 4.485], [7.309, 9.059, 3.923], [9.895, 2.857, 3.856], [2.843, 6.349, 4.106], [8.641, 10.293, 4.097], [2.407, 3.369, 4.13], [9.449, 4.684, 4.081], [7.394, 1.112, 4.008], [9.609, 8.793, 4.656], [0.419, 4.942, 5.326], [3.141, 7.388, 5.432], [5.21, 2.731, 4.013], [3.776, 9.044, 5.201], [1.708, 0.529, 4.281], [8.071, 7.672, 4.858], [9.387, 0.712, 5.424], [8.473, 2.212, 4.85], [3.864, 3.176, 5.336], [5.698, 9.097, 4.78], [2.936, 10.63, 5.5], [1.593, 7.613, 6.329], [4.031, 1.361, 5.509], [7.882, 4.029, 4.639], [8.667, 6.339, 3.703], [10.305, 8.272, 6.16], [9.011, 7.104, 6.36], [6.329, 7.542, 5.528], [4.096, 6.629, 6.674], [0.954, 4.024, 6.782], [0.801, 2.328, 6.245], [0.226, 0.58, 6.739], [2.728, 4.054, 6.619], [5.694, 1.061, 4.626], [6.879, 4.149, 6.114], [1.936, 10.629, 6.955], [9.971, 9.604, 7.252], [5.972, 10.427, 5.972], [5.134, 4.168, 6.174], [5.875, 6.843, 7.183], [7.274, 5.504, 7.122], [7.605, 2.534, 6.503], [4.009, 4.947, 7.604], [0.467, 5.129, 2.828], [0.559, 4.656, 2.0], [9.216, 6.821, 3.071], [5.081, 10.394, 3.52], [5.632, 10.403, 2.731], [5.85, 3.325, 3.611], [9.748, 10.666, 2.761], [9.607, 0.713, 2.198], [1.074, 0.032, 3.696], [8.956, 5.981, 7.775], [1.765, 7.215, 8.047], [10.018, 4.48, 7.887], [5.203, 5.759, 8.67], [2.46, 5.697, 8.551], [9.821, 1.3, 8.269], [0.067, 7.073, 8.519], [5.991, 10.047, 7.668], [4.19, 3.154, 8.427], [10.236, 4.344, 9.684], [2.731, 10.361, 8.5], [8.693, 5.621, 9.681], [2.452, 8.637, 8.893], [9.071, 9.98, 8.777], [6.174, 8.338, 8.212], [8.015, 1.761, 8.028], [6.189, 2.71, 10.629], [0.456, 1.641, 9.919], [4.529, 10.519, 8.612], [4.953, 5.639, 10.413], [2.111, 11.677, 9.478], [6.902, 2.497, 9.091], [3.187, 2.659, 9.825], [3.625, 4.252, 10.706], [8.567, 8.462, 9.656], [6.815, 8.319, 9.896], [2.692, 8.326, 10.664], [7.605, 0.015, 8.192], [8.757, 2.816, 12.074], [-0.759, 2.921, 10.558], [2.329, 5.338, 10.291], [4.835, -0.012, 10.434], [7.894, 10.787, 11.351], [9.896, 7.117, 10.277], [7.605, 5.667, 11.143], [1.176, 12.147, 11.724], [11.012, 5.619, 10.701], [3.394, 6.731, 10.854], [3.618, -0.977, 11.173], [7.364, 1.78, 11.715], [8.403, 4.527, 12.443], [8.843, 6.946, 11.828], [1.818, 11.427, 11.833], [1.45, 3.31, 9.576], [9.709, 2.012, 13.292], [4.67, 1.737, 10.699], [6.252, 4.439, 11.035], [6.313, 6.916, 10.824], [5.116, 2.845, 8.391], [9.423, 10.834, 10.392], [0.872, 8.296, 11.032], [0.472, 9.166, 11.207], [6.417, 9.962, 10.638], [10.995, 1.572, 12.516], [9.272, 11.916, 13.703], [8.615, 7.781, 12.269], [9.116, 5.043, 12.85], [8.293, 9.898, 12.799], [7.6, 9.724, 13.444]], "held_atoms": [0, 1, 2, 3, 4, 5, 6, 7, 8, 9, 10, 11, 12, 13, 14, 15, 16, 17, 18, 19, 20, 21, 22, 23, 24, 25, 26, 27, 28, 29, 30, 31, 32, 33, 34, 35, 36, 37, 38, 39, 40, 41, 42, 43, 44, 45, 46, 47, 48, 49, 50, 51], "kicked_atoms": [78], "direction_of_the_kick": [0, 0, 1], "moves_of_over_0.2_Å_by_the_end_of_the_trial_at_20.33_eV": {"Al 53": [0.02, 0.16, 0.16], "O 56": [0.09, 0.2, 0.25], "O 58": [0.02, 0.08, 0.19], "O 64": [-0.13, 0.09, 0.14], "O 70": [-0.02, -0.1, 0.25], "Al 78": [0.09, -0.05, 5.35], "Al 82": [0.08, 0.25, 0.24], "Al 83": [-0.06, -0.02, 0.26], "Al 85": [0.06, 0.07, 0.23], "O 89": [0.42, -0.69, 0.78], "O 90": [0.49, 0.51, 1.12], "H 94": [-0.38, -0.22, 0.08], "O 102": [-0.2, -0.1, 0.74], "H 103": [1.14, -1.1, 0.71]}}, "notes_on_the_results": {"doubts": ["At 20.33 eV, Al came clear with no moment, though it has an odd number of electrons when neutral. So it's probably an ion there, and the binding that remains, 1.39 eV (7% of the kick), includes the cost of making it neutral. As an ion, it may leave after a weaker kick."]}, "run_times": ["r²SCAN relaxation in VASP (111 atoms): 593 s on 32 vCPUs (Intel Xeon).", "single point in VASP (r²SCAN), 8 runs (110 to 111 atoms): 88 to 2,807 s each on 32 vCPUs (AMD EPYC, Intel Xeon).", "single points of a free atom or molecule in VASP, in several spin states (r²SCAN) (1 atoms): 30 s on 16 vCPUs (AMD EPYC).", "a leg of a r²SCAN trajectory in VASP, 8 runs (111 atoms): 1,011 to 4,672 s each on 32 vCPUs (AMD EPYC, Intel Xeon).", "single points in VASP (r²SCAN, r²SCAN+rVV10, PBEsol, RPBE), 2 runs (110 to 111 atoms): 105 to 516 s each on 32 vCPUs (AMD EPYC, Intel Xeon).", "single points of a free atom or molecule in VASP, in several spin states (r²SCAN, r²SCAN+rVV10, PBEsol, RPBE) (1 atoms): 40 s on 16 vCPUs (AMD EPYC).", "r²SCAN single point in VASP, with Bader's charges by critic2 (111 atoms): 79 s on 32 vCPUs (Intel Xeon).", "single points in VASP (r²SCAN, HSE06), 2 runs (110 to 111 atoms): 393 to 900 s each on 32 vCPUs (AMD EPYC, Intel Xeon).", "single points of a free atom or molecule in VASP, in several spin states (r²SCAN, HSE06) (1 atoms): 40 s on 16 vCPUs (AMD EPYC)."]}